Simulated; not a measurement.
{"formula": "LaZnPO", "space_group": "P4/nmm", "property": "band gap under pressure", "method": {"name": "r²SCAN, from cells of slightly less and more volume with the shape and atoms relaxed, at 0 K", "program": "dft", "known_error": "In our tests of r²SCAN on nine mostly stiff crystals without moments, the gap's dE/d ln V was on average 1.0 eV from the measured one and its dE/dP 7 meV per GPa, though a soft crystal's error per GPa can be many times that."}, "structure": {"origin_choice": 2, "cell": {"a": 4.028, "c": 8.94}, "sites": [["La", "2c", 0.25, 0.25, 0.3608], ["Zn", "2a", 0.75, 0.25, 0], ["P", "2c", 0.25, 0.25, 0.8388], ["O", "2b", 0.75, 0.25, 0.5]], "relaxed_in": "r²SCAN", "starting_structure": "a calculated one from the Materials Project"}, "values": {"gap_slope_with_pressure_meV_per_GPa": -20.9, "gap_slope_with_log_volume_eV": 1.64, "least_direct_gap_slope_with_log_volume_eV": 1.64, "hydrostatic_bulk_modulus_GPa": 78.2}, "ground_state": {"method": "r²SCAN", "program": "dft", "energy_above_hull_meV_per_atom": 0, "band_gap_eV": 0.91, "magnetic_order": "none"}, "notes_on_the_results": {"notes": ["With 2% less and more volume (steps of 0.02 in ln V), and the shape and atoms relaxed, the pressure changes by +1.63 and −1.49 GPa, which is a bulk modulus of 78.2 GPa. Each 1% of volume changes a by 0.25% and c by 0.49%.", "The r²SCAN gap changes by −36 meV when squeezed and by +30 meV when stretched, so dE/d ln V is 1.64 eV and dE/dP is −20.9 meV per GPa.", "The gap stays direct, so the least direct gap has nearly the same slope.", "The remaining notes are on the crystal's structure and ground state.", "At its size, the gap in r²SCAN is typically 20 to 40% too narrow, by our tests, and can be under half the real one."]}, "run_times": {"this_property": ["r²SCAN relaxation in a fixed cell, 5 runs (8 atoms, 294 k-points): from 7 s (1 step) to 15 s (3 steps) on 4 vCPUs (AMD EPYC), summing to 56 s.", "r²SCAN single point with band energies, 3 runs (8 atoms, bands at 24 k-points): from 6 s (192 k-points) to 7 s (144 k-points) on 4 vCPUs (AMD EPYC), summing to 19 s.", "Together these used 5.0 vCPU-minutes."]}}